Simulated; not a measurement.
{"material": "amorphous SiO₂/largely crystalline HfO₂ with an oxide layer of 50% Ba and 50% Sc", "family": "dipole layers between amorphous silica and largely crystalline hafnia", "design": {"dopant": "Sc", "codopant": "Ba", "share": 50}, "added_cations_1e14_per_cm2": {"Ba": 3.63, "Sc": 3.63}, "method": "Learned potentials made this structure. NEP89 quenched the two films, and PET-MAD relaxed them, and then, with every mass set to 25 u, melted the middle of the stack at 5000 K, held it at 3200 K for 4.5 ps, cooled it to 1400 K in 9 ps and then to 100 K, and relaxed it. r²SCAN at 500 eV (PAW, Γ point, dipole correction) then relaxed it for up to 12 steps, towards 0.12 eV/Å. Atoms tagged 0 stayed where the potentials put them, and those tagged 2 moved as one body. The undoped stacks' and crystalline oxides' values were calculated beforehand in the DFT code, with the same PAW files. A threshold shift is the vacuum step of a blank, which is the same stack with a layer of HfO₂, less this stack's.", "check_against_measurements": "This method missed its check: for six elements, differences between mean shifts were 0.32 V off, where 0.25 was allowed and predicting no change gives 0.44. That supports a large change's direction, and not its size. The other quantities are unchecked. No measured shift was compared for Ba. Measured with Sc alone, in other stacks: −0.05 V for a whole film of its oxide, with fixed charge taken out (Adachi et al., ECS Transactions 11(4), 157, 2007).", "limits": "There is no silicon channel, gate metal or fixed charge, and the layer was put at the interface by hand. The potentials have no explicit long-range electrostatics. PET-MAD's energies favour large dipoles more than r²SCAN's do, so it probably exaggerates differences between layers. The slab's free faces can set its gap. The melt's height is fixed by an assumed volume for each oxide, which the added thickness mostly repeats.", "note": "This is one small glass. Its step scatters from glass to glass by 0.6 to 1.2 V, depending on the layer, so only the mean of many is a prediction. A state's shares are as the DFT code divides it among the atoms, and another division would give other shares.", "zero_of_the_shifts": "The blank only adds HfO₂ to HfO₂, which should shift nothing, yet its vacuum step lies 0.26 ± 0.05 V from that of the stack with no layer, for an unknown cause. So the zero of these shifts is unsure by about that much, and those from the blank were mostly more negative than the measured ones.", "threshold_shift_of_all_cells_V": {"mean": -0.88, "standard_error": 0.081, "cells": 128, "mean_from_the_stack_with_no_layer": -0.615}, "r2SCAN": {"vacuum_step_hafnia_less_silica_eV": 0.103, "slab_gap_eV": 4.034, "highest_filled_state_shares": {"Si": 0.0, "O": 0.95, "Hf": 0.05, "Ba": 0.0, "Sc": 0.0}, "lowest_empty_state_shares": {"Si": 0.18, "O": 0.64, "Hf": 0.03, "Ba": 0.08, "Sc": 0.07}, "threshold_shift_V": -1.351, "largest_force_left_eV_per_angstrom": 0.117, "dopants": {"Ba": {"effective_coordination_number": 4.63, "oxygen_bond_angstrom": 2.642, "share_of_its_oxygens_on_Si": 0.77, "share_of_its_oxygens_on_Hf": 0.27}, "Sc": {"effective_coordination_number": 4.63, "oxygen_bond_angstrom": 2.029, "share_of_its_oxygens_on_Si": 0.25, "share_of_its_oxygens_on_Hf": 0.75}}, "Si_O_Si_bridges": 43, "oxygens_on_one_Si": 10, "O_O_bonds": 0}, "structure_from_the_learned_potentials": {"cell_angstrom": [10.5, 10.5, 29.0], "elements": "Si O O O O O O Si O Si O O Si O Si Si O O O O O O O Si O Si Si Si O Si O O Si O Si O O O Si Si O O O O O O Si Si O O O O O O Si Si O O O O O Si Si O O O O Si O Si O Si Hf O O Hf O O Hf Hf Hf O O Hf O O Hf O O O O O O Hf Hf O O Hf O O O O O O O O Hf O O Hf O O Hf Hf O O Hf O O O O O O Hf O Hf O O O Hf O O O Hf Hf Hf Hf O O O O O Hf Hf O Ba O O O Sc O O Ba Sc Sc Ba Ba O O O Sc O", "tags": "111010101010111010011001010101100011111010010110000111001101001101000001211112221112221121212212111211121112221221221211222121111212212121212222111111111111111111", "positions_angstrom": [[7.231, 4.091, 11.792], [2.868, 10.101, 11.059], [6.367, 6.164, 14.816], [4.388, 4.452, 6.0], [1.906, 7.51, 11.562], [7.135, 4.186, 5.933], [2.212, 2.026, 11.916], [8.097, 5.47, 6.308], [7.126, 2.46, 12.004], [2.338, 1.19, 5.744], [6.316, 1.387, 9.739], [5.652, 2.505, 7.377], [5.629, 7.36, 9.561], [7.044, 6.576, 9.75], [1.647, 3.789, 15.31], [0.326, 8.301, 8.369], [8.416, 8.475, 11.655], [5.387, 7.601, 7.978], [7.51, 8.94, 6.911], [6.727, 10.441, 12.147], [4.303, 6.342, 13.036], [2.685, 3.723, 7.712], [7.8, 0.941, 7.502], [2.101, 3.599, 12.413], [9.202, 10.196, 5.356], [6.233, 1.267, 11.346], [0.176, 9.542, 5.687], [5.389, 7.116, 13.954], [9.549, 5.746, 5.608], [3.265, 1.166, 11.017], [0.313, 9.654, 11.221], [5.148, 8.707, 5.716], [6.307, 1.23, 8.149], [0.181, 9.492, 7.301], [1.76, 8.9, 10.863], [5.734, 4.667, 11.654], [9.635, 8.078, 9.424], [4.446, 6.505, 10.294], [7.356, 5.17, 9.041], [5.132, 10.328, 5.972], [8.125, 4.673, 12.958], [1.743, 5.409, 5.772], [5.978, 4.854, 8.214], [3.134, 4.528, 11.486], [0.517, 6.892, 7.579], [3.391, 1.74, 9.499], [4.382, 5.556, 11.632], [0.481, 6.482, 6.005], [0.49, 7.967, 5.219], [2.345, 2.781, 5.287], [3.814, 0.568, 5.427], [5.907, 8.717, 10.406], [1.67, 8.592, 9.218], [0.632, 4.089, 12.137], [2.765, 4.144, 6.142], [6.256, 7.944, 6.647], [7.889, 4.203, 10.247], [6.376, 7.934, 12.925], [8.501, 5.274, 7.884], [4.682, 1.436, 11.772], [6.557, 0.323, 5.309], [7.849, 10.387, 6.24], [6.849, 8.878, 11.724], [8.658, 0.054, 10.062], [1.267, 0.123, 5.115], [0.988, 2.777, 9.3], [5.297, 0.058, 7.598], [2.272, 2.344, 8.458], [1.971, 1.234, 7.328], [5.749, 4.013, 6.823], [7.004, 6.656, 6.028], [9.35, 9.255, 10.568], [9.925, 2.191, 23.45], [7.056, 0.461, 20.142], [7.049, 3.937, 20.165], [0.396, 5.647, 19.831], [10.143, 8.322, 17.89], [3.527, 3.94, 23.877], [2.084, 7.439, 22.355], [4.675, 5.688, 23.443], [3.046, 4.014, 18.509], [4.568, 0.369, 19.728], [4.557, 7.458, 20.074], [9.923, 5.69, 23.458], [5.925, 5.689, 21.858], [5.967, 0.438, 23.824], [0.392, 2.146, 19.755], [1.776, 3.975, 20.199], [8.775, 7.442, 23.885], [3.441, 0.423, 16.424], [8.778, 0.447, 23.885], [9.823, 0.275, 19.542], [8.776, 3.939, 23.88], [4.674, 9.186, 23.448], [0.597, 9.092, 19.678], [0.674, 9.184, 21.873], [8.434, 0.6, 16.318], [8.258, 4.023, 18.461], [9.602, 5.701, 18.112], [0.718, 3.942, 23.823], [7.065, 7.496, 20.213], [4.241, 5.654, 18.232], [9.726, 3.929, 19.943], [3.202, 9.187, 22.061], [9.732, 7.387, 20.182], [4.65, 8.741, 17.881], [8.432, 7.377, 18.676], [8.454, 2.192, 22.061], [0.718, 0.44, 23.823], [7.34, 7.441, 22.351], [1.75, 2.215, 18.323], [3.526, 7.438, 23.876], [9.926, 9.19, 23.46], [5.614, 5.7, 19.755], [8.453, 9.193, 22.074], [3.199, 5.689, 22.06], [8.207, 0.58, 18.378], [0.681, 2.189, 21.868], [6.993, 2.263, 18.214], [2.14, 9.294, 18.384], [0.673, 5.693, 21.871], [3.205, 2.188, 22.066], [5.968, 3.945, 23.823], [5.643, 2.227, 19.757], [3.527, 0.437, 23.879], [5.706, 9.106, 19.642], [4.514, 3.946, 20.059], [1.751, 0.484, 20.235], [4.825, 8.311, 14.861], [7.341, 0.442, 22.357], [1.787, 7.388, 20.208], [8.452, 5.692, 22.07], [5.966, 7.435, 23.819], [0.442, 6.671, 16.642], [7.338, 3.942, 22.351], [3.033, 0.636, 18.413], [4.674, 2.189, 23.456], [2.173, 7.578, 16.385], [5.928, 2.195, 21.873], [7.096, 5.768, 18.3], [0.717, 7.441, 23.833], [5.928, 9.185, 21.866], [2.089, 3.938, 22.35], [2.09, 0.438, 22.352], [2.618, 3.696, 13.952], [7.568, 8.937, 15.38], [9.175, 6.98, 15.593], [4.316, 2.371, 18.151], [2.814, 3.822, 16.437], [8.197, 5.392, 14.85], [0.698, 2.476, 15.27], [9.548, 2.315, 18.065], [4.787, 2.455, 15.627], [3.126, 7.345, 18.598], [3.569, 8.965, 16.213], [9.959, 1.963, 11.014], [0.966, 5.599, 10.138], [8.255, 3.898, 16.212], [1.629, 5.705, 18.212], [0.674, 5.078, 15.426], [9.451, 2.29, 16.072], [7.386, 9.153, 18.183]]}, "structure_after_r2SCAN": {"cell_angstrom": [10.5, 10.5, 29.0], "elements": "Si O O O O O O Si O Si O O Si O Si Si O O O O O O O Si O Si Si Si O Si O O Si O Si O O O Si Si O O O O O O Si Si O O O O O O Si Si O O O O O Si Si O O O O Si O Si O Si Hf O O Hf O O Hf Hf Hf O O Hf O O Hf O O O O O O Hf Hf O O Hf O O O O O O O O Hf O O Hf O O Hf Hf O O Hf O O O O O O Hf O Hf O O O Hf O O O Hf Hf Hf Hf O O O O O Hf Hf O Ba O O O Sc O O Ba Sc Sc Ba Ba O O O Sc O", "tags": "111010101010111010011001010101100011111010010110000111001101001101000001211112221112221121212212111211121112221221221211222121111212212121212222111111111111111111", "positions_angstrom": [[7.179, 4.054, 11.75], [2.814, 10.112, 11.068], [6.236, 6.142, 14.77], [4.388, 4.452, 6.0], [1.94, 7.484, 11.539], [7.135, 4.186, 5.933], [2.179, 2.032, 11.916], [8.097, 5.47, 6.308], [7.115, 2.424, 11.981], [2.338, 1.19, 5.744], [6.299, 1.367, 9.736], [5.652, 2.505, 7.377], [5.618, 7.34, 9.556], [7.042, 6.567, 9.75], [1.297, 3.797, 15.235], [0.326, 8.301, 8.369], [8.354, 8.438, 11.638], [5.387, 7.601, 7.978], [7.51, 8.94, 6.911], [6.686, 10.414, 12.146], [4.227, 6.282, 12.992], [2.685, 3.723, 7.712], [7.8, 0.941, 7.502], [1.999, 3.614, 12.369], [9.202, 10.196, 5.356], [6.206, 1.239, 11.341], [0.176, 9.542, 5.687], [5.261, 7.1, 13.928], [9.549, 5.746, 5.608], [3.23, 1.17, 11.02], [0.273, 9.584, 11.232], [5.148, 8.707, 5.716], [6.307, 1.23, 8.149], [0.181, 9.492, 7.301], [1.743, 8.88, 10.87], [5.666, 4.582, 11.603], [9.617, 8.072, 9.399], [4.438, 6.459, 10.259], [7.354, 5.165, 9.037], [5.132, 10.328, 5.972], [8.05, 4.67, 12.902], [1.743, 5.409, 5.772], [5.978, 4.854, 8.214], [3.075, 4.498, 11.453], [0.517, 6.892, 7.579], [3.378, 1.738, 9.502], [4.335, 5.511, 11.593], [0.481, 6.482, 6.005], [0.49, 7.967, 5.219], [2.345, 2.781, 5.287], [3.814, 0.568, 5.427], [5.87, 8.709, 10.382], [1.66, 8.595, 9.22], [0.544, 4.083, 11.997], [2.765, 4.144, 6.142], [6.256, 7.944, 6.647], [7.857, 4.164, 10.217], [6.259, 7.918, 12.893], [8.501, 5.274, 7.884], [4.657, 1.414, 11.758], [6.557, 0.323, 5.309], [7.849, 10.387, 6.24], [6.79, 8.85, 11.716], [8.629, 0.021, 10.066], [1.267, 0.123, 5.115], [0.975, 2.768, 9.279], [5.297, 0.058, 7.598], [2.272, 2.344, 8.458], [1.971, 1.234, 7.328], [5.749, 4.013, 6.823], [7.004, 6.656, 6.028], [9.31, 9.214, 10.568], [9.432, 2.198, 23.391], [6.598, 0.488, 20.075], [6.584, 3.933, 20.096], [-0.058, 5.662, 19.77], [9.736, 8.316, 17.818], [3.034, 3.947, 23.817], [1.592, 7.446, 22.296], [4.183, 5.695, 23.384], [2.596, 4.026, 18.479], [4.119, 0.36, 19.65], [4.1, 7.472, 20.016], [9.431, 5.698, 23.399], [5.432, 5.696, 21.799], [5.474, 0.445, 23.765], [-0.047, 2.152, 19.7], [1.301, 3.975, 20.137], [8.283, 7.449, 23.826], [3.127, 0.405, 16.373], [8.286, 0.454, 23.825], [9.369, 0.265, 19.485], [8.284, 3.946, 23.821], [4.181, 9.193, 23.389], [0.155, 9.103, 19.615], [0.182, 9.191, 21.814], [8.047, 0.645, 16.275], [7.823, 4.034, 18.401], [9.173, 5.718, 18.025], [0.226, 3.949, 23.764], [6.604, 7.498, 20.14], [3.808, 5.652, 18.174], [9.264, 3.953, 19.881], [2.71, 9.194, 22.002], [9.271, 7.395, 20.122], [4.241, 8.722, 17.817], [7.993, 7.38, 18.624], [7.962, 2.199, 22.002], [0.226, 0.448, 23.764], [6.848, 7.448, 22.292], [1.289, 2.212, 18.241], [3.034, 7.446, 23.816], [9.433, 9.197, 23.401], [5.166, 5.708, 19.694], [7.961, 9.2, 22.015], [2.706, 5.696, 22.0], [7.757, 0.601, 18.338], [0.189, 2.197, 21.808], [6.526, 2.282, 18.121], [1.701, 9.305, 18.331], [0.18, 5.7, 21.812], [2.713, 2.195, 22.007], [5.475, 3.952, 23.764], [5.192, 2.239, 19.703], [3.035, 0.444, 23.82], [5.259, 9.107, 19.58], [4.048, 3.96, 20.017], [1.295, 0.504, 20.17], [4.647, 8.284, 14.815], [6.849, 0.449, 22.297], [1.325, 7.392, 20.138], [7.96, 5.699, 22.011], [5.474, 7.442, 23.76], [0.101, 6.701, 16.595], [6.846, 3.949, 22.292], [2.591, 0.634, 18.34], [4.181, 2.196, 23.396], [1.846, 7.592, 16.339], [5.435, 2.202, 21.814], [6.665, 5.768, 18.245], [0.225, 7.448, 23.774], [5.435, 9.192, 21.807], [1.596, 3.946, 22.291], [1.598, 0.445, 22.293], [2.368, 3.75, 13.935], [7.384, 8.957, 15.332], [8.931, 7.022, 15.457], [3.855, 2.38, 18.129], [2.411, 3.816, 16.406], [8.074, 5.366, 14.806], [0.345, 2.489, 15.104], [9.104, 2.309, 18.05], [4.5, 2.516, 15.721], [2.695, 7.363, 18.533], [3.273, 8.949, 16.106], [9.934, 1.932, 11.01], [0.977, 5.583, 10.069], [7.936, 3.875, 16.16], [1.205, 5.72, 18.155], [0.307, 5.08, 15.353], [9.138, 2.282, 16.062], [6.978, 9.168, 18.112]]}, "run_times": ["melt and quench of 2 cells with the learned potential PET-MAD, 64 runs (162 atoms): 1,989 to 7,762 s each on 4 vCPUs (AMD EPYC, Intel Xeon).", "r²SCAN relaxation, 128 runs (162 atoms): 109 to 644 s each on 16 vCPUs (AMD EPYC, Intel Xeon).", "HSE06 single point, 4 runs (162 atoms): 524 to 730 s each on 16 vCPUs (AMD EPYC)."]}